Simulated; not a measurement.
{"formula": "Pd2CuAl", "space_group": "P4/mmm", "property": "orbital make-up of the electronic states", "method": {"name": "r²SCAN, with Löwdin's projections of the states", "program": "our DFT code", "known_error": "In our tests on 61 crystals, our DFT code and VASP agreed within 0.05 eV on a centre and 1 point on a share nine times in ten, but another choice of orbitals often changes a share by 10 to 60% of itself, and typically moves a centre by 0.1 eV, or by 0.3 for an early metal's d and 0.7 for a metal's p."}, "notes": ["Our DFT code projects the states on free atoms' orbitals, made orthogonal by Löwdin's method, and our own script averages over energy, so counts and shares are approximate.", "A shell's centre is the mean energy of the middle 80% of its filled states, over all its element's atoms, and its marks are the means around their 10% and 90% points. Its count includes its share of the bonds, so a formally empty shell has one too.", "Energies are from the Fermi level, and states are counted down to −12 eV, or −17 for Al 3p. A shell may have gaps between its marks, so its centre is a mean and needn't be a level. Weight in a distant band can pull a mark far out, and the centre too.", "Densities of states are of both spins, and are converged to about 5%, except beside narrow peaks and in dips. Those at the Fermi level are averaged over about 0.1 eV, so beside a steep edge they take in its tail.", "The rest of the states lies in shells that aren't named, such as most elements' outer s, or in no orbital, as between the atoms. Most metals' empty p shells aren't projected on, so their neighbours' counts and shares take in part of that weight."], "caution": "The crystal's structure or ground state is in some doubt; see the notes after the results.", "structure": {"cell": {"a": 3.977, "c": 3.433}, "sites": [["Pd", "2e", 0, 0.5, 0.5], ["Cu", "1a", 0, 0, 0], ["Al", "1c", 0.5, 0.5, 0]], "relaxed_in": "r²SCAN", "starting_structure": "a calculated one from the Open Quantum Materials Database"}, "values": {"filled_shells": {"Pd 4d": {"electrons_per_atom": 9.4, "centre_eV": -3.59, "lower_mark_eV": -5.5, "upper_mark_eV": -1.6}, "Cu 3d": {"electrons_per_atom": 9.7, "centre_eV": -2.69, "lower_mark_eV": -4.5, "upper_mark_eV": -1.5}, "Al 3p": {"electrons_per_atom": 2.1, "centre_eV": -4.4, "lower_mark_eV": -6.9, "upper_mark_eV": -1.2}}, "states_at_the_fermi_level_per_eV_per_atom": 0.18, "mean_states_per_eV_per_atom_in_ranges_from_the_fermi_level": {"−1.5 to 0 eV": 0.55, "−0.3 to 0 eV": 0.18, "0 to 0.3 eV": 0.19, "0 to 1.5 eV": 0.31}, "shares_at_the_fermi_level_percent": {"Al 3p": 29, "Pd 4d": 24, "Cu 3d": 8, "the rest": 39}, "states_at_the_fermi_level_per_eV_per_atom_of_its_element": {"Pd 4d": 0.089, "Cu 3d": 0.062, "Al 3p": 0.21}}, "ground_state": {"method": "r²SCAN", "program": "our DFT code", "energy_above_hull_meV_per_atom": 18, "magnetic_order": "none"}, "notes_on_the_results": {"notes": ["Within 1.5 eV of the Fermi level the density of states, per eV and atom and averaged over about 0.1 eV, is highest (1.32) at −1.25 eV. Within 1.5 eV of the Fermi level it is lowest (0.17) at −0.25 eV.", "The remaining notes are on the crystal's structure and ground state.", "The crystal lies 18 meV per atom above another structure of this formula, one from OQMD in space group I4/mmm."]}, "run_times": {"this_property": ["Our DFT code, r²SCAN single point with density of states (4 atoms, 810 k-points, 5,491-point k-mesh for the density of states): 11 s on 4 vCPUs (AMD EPYC)."]}}